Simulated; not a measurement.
{"formula": "Y2RuAuAl4", "space_group": "Amm2", "property": "Mössbauer parameters", "of": {"nucleus": "99Ru"}, "method": {"name": "r²SCAN", "program": "dft", "known_error": "In our tests its isomer shifts missed 11 measured ones by 0.06 mm/s on average, of a range of 1.9."}, "notes": ["The parameters are for atoms at rest. Velocities are for the γ ray of 89.4 keV. The coupling is eQVzz, for the excited level's tabulated quadrupole moment Q of +231 mb (Stone, IAEA, INDC(NDS)-0833, 2021).", "The isomer shift is against Ru metal, from the density at the nucleus by a straight line that is fitted to the measured shifts of 11 sites. Four of those are complex ions, which we calculated in salts of our own choice. We haven't compared this nucleus's calculated couplings with measured ones.", "Spin–orbit coupling is left out, which can move the gradients at and beside Au. In our tests it moved some heavy elements' by next to nothing, and Bi's in Bi₂Se₃ by over half."], "caution": "Some of these results are doubtful; see the notes after them.", "structure": {"cell": {"a": 7.098, "b": 4.21, "c": 10.355}, "sites": [["Y", "2a", 0, 0, 0], ["Y", "2b", 0.5, 0, 0.1343], ["Ru", "2a", 0, 0, 0.2775], ["Au", "2b", 0.5, 0, 0.8505], ["Al", "4c", 0.1885, 0, 0.7156], ["Al", "4c", 0.299, 0, 0.4151]], "relaxed_in": "r²SCAN", "starting_structure": "a calculated one from the Open Quantum Materials Database"}, "values": {"sites": {"Ru": {"isomer_shift_mm_per_s": -0.17, "quadrupole_coupling_mm_per_s": -0.08, "Vzz_1e21_V_per_m2": -1.02, "asymmetry": 0.41, "Vzz_axis": "along a"}}}, "ground_state": {"method": "r²SCAN", "program": "dft", "energy_above_hull_meV_per_atom": 83, "magnetic_order": "none"}, "notes_on_the_results": {"notes": ["At Ru, a coarser mesh of k-points changes the quadrupole coupling by 0.01 mm/s.", "By Löwdin's projections, Ru's d orbitals hold 7.67 electrons, and dxy + dx²−y² − (dxz + dyz)/2 − dz² is +0.06, with z along the axis of Vzz. These counts move charge from anions to cations, so they compare only between sites with like neighbours, and to about 0.03 electron. A positive imbalance makes Vzz more positive, but uneven p orbitals, which aren't counted, often outweigh it."]}, "run_times": {"this_property": ["r²SCAN single point with electric field gradients, 2 runs (8 atoms): 18 s (1,344 k-points) and 20 s (2,700 k-points) on 16 vCPUs.", "r²SCAN single point (8 atoms, 576 k-points): 33 s on 4 vCPUs (AMD EPYC).", "Together these used 12 vCPU-minutes."]}}